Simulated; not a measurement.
{"formula": "MgIn2F8", "space_group": "C2/m", "property": "electric field gradients and quadrupole couplings", "method": {"name": "r²SCAN", "program": "dft", "known_error": "In our tests on 74 crystals, 83 quadrupole couplings of various elements lay typically 10% from the measured ones, and within 25% four times in five, though small ones can be far off."}, "notes": ["The gradients are for atoms at rest. Vzz is the tensor's principal value of largest size. A coupling is the size of eQVzz/h, for the isotope's tabulated quadrupole moment Q (Stone, IAEA, INDC(NDS)-0833, 2021). A site's number counts its element's sites in the structure's order.", "Spin–orbit coupling is left out, which can move the gradients at and beside In. In our tests it moved some heavy elements' by next to nothing, and Bi's in Bi₂Se₃ by over half.", "The remaining notes are on the crystal's structure and ground state.", "The gap of a halide in r²SCAN is typically 25 to 35% too narrow, by our tests."], "caution": "Some of these results are doubtful; see the notes after them.", "structure": {"cell": {"a": 8.786, "b": 6.647, "c": 4.844, "beta": 106.1}, "sites": [["Mg", "2a", 0, 0, 0], ["In", "4i", 0.3212, 0, 0.5779], ["F", "4i", 0.1472, 0, 0.7768], ["F", "4i", 0.4294, 0, 0.2357], ["F", "8j", 0.1439, 0.1943, 0.2746]], "relaxed_in": "r²SCAN", "starting_structure": "a calculated one from the Alexandria database"}, "values": {"sites": {"Mg": {"Vzz_1e21_V_per_m2": -1.91, "asymmetry": 0.56, "isotope": "25Mg", "quadrupole_coupling_size_MHz": 9.19, "highest_NQR_line_MHz": 2.61}, "In": {"Vzz_1e21_V_per_m2": -9.8, "asymmetry": 0.46, "Vzz_axis": "at 12° to its shortest bond (to F)", "isotope": "115In", "quadrupole_coupling_size_MHz": 183, "highest_NQR_line_MHz": 30.0}, "F1": {"Vzz_1e21_V_per_m2": 11.6, "asymmetry": 0.05}, "F2": {"Vzz_1e21_V_per_m2": -7.84, "asymmetry": 0.99}, "F3": {"Vzz_1e21_V_per_m2": -8.0, "asymmetry": 0.57}}}, "ground_state": {"method": "r²SCAN", "program": "dft", "energy_above_hull_meV_per_atom": 22, "magnetic_order": "none"}, "notes_on_the_results": {"notes": ["By Löwdin's projections, In's p orbital along the axis of Vzz holds 0.33 electrons, and the two across it 0.32 each on average. These counts move charge from anions to cations, so they compare only between sites with like neighbours, and to about 0.03 electron. In our tests an imbalance of under 0.2 electron followed the gradient poorly.", "Where the asymmetry is near 1, Vzz's sign and axis say little."]}, "run_times": {"this_property": ["r²SCAN single point with electric field gradients (11 atoms, 288 k-points): 9 s on 4 vCPUs (AMD EPYC).", "r²SCAN single point (11 atoms, 288 k-points): 13 s on 4 vCPUs (AMD EPYC).", "Together these used 88 vCPU-seconds."]}}